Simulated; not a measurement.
{"formula": "CuHg2InS4", "space_group": "Pmn2_1", "property": "point defect", "of": {"defect": "Hg on In's site"}, "method": {"name": "HSE06 supercell at one k-point, with the atoms held where r²SCAN left them after a search in PBEsol, and corrected for its size", "program": "VASP 6.6.1, with our DFT code for the band gap and the permittivities, our DFT code for the step to the valence-band top, and pydefect 0.10.1 for the correction", "known_error": "This sort of defect wasn't checked systematically, but donors' levels deeper than 0.1 eV were 0.3 eV from measured ones on average, and anion vacancies' 0.5 eV; those tests had no host whose gap r²SCAN closes. Any check of this hybrid's levels against measurement, here or in the notes, used r²SCAN's step from the supercell's highest filled level to the valence-band top. None was repeated with the hybrid's own step, which is used here. That step is calculated in our DFT code, and is taken to be the same in VASP."}, "notes": ["Charges from +1 to −1 were calculated, in a supercell of 48 atoms whose images lie 9.7 Å apart. There, at one mean-value k-point, away from Γ, VASP relaxed ten defect structures with PBEsol, and then, with r²SCAN, the best at each charge that the defect held. A relaxation stops, often at its first step in the second functional, once it is predicted to gain under 4 meV more in the first or 8 meV in the second, and that gain is counted. One that runs out of steps may have up to 50 meV left. The size correction (after Kumagai and Oba) uses a static permittivity of 15.2 to 17.7 by axis, from our DFT code's perturbation theory with r²SCAN. That functional gives this crystal next to no gap, so the permittivity is a rough one, from a coarse k-mesh that avoids the points of high symmetry.", "Only the nearest neighbours are listed, so longer bonds may be left out.", "The remaining notes are on the crystal's structure and ground state.", "r²SCAN puts Cu's and Ag's filled d levels too high, so such a compound's gap is typically 0.6 to 1.1 eV too narrow, and can close."], "caution": "Some of these results are doubtful; see the notes after them.", "values": {"host_band_gap_eV": 0.72, "stable_charges": [0, -1], "transition_levels": [{"charges": "0/-1", "above_valence_band_eV": null, "below_conduction_band_eV": null}]}, "structure": {"cell": {"a": 8.022, "b": 7.059, "c": 6.648}, "sites": [["Cu", "2a", 0, 0.1621, 0], ["Hg", "4b", 0.2488, 0.3318, 0.4942], ["In", "2a", 0, 0.8377, 0.4979], ["S", "2a", 0, 0.1577, 0.6538], ["S", "2a", 0, 0.8601, 0.1239], ["S", "4b", 0.2359, 0.3202, 0.1069]], "relaxed_in": "r²SCAN", "starting_structure": "a calculated one from the Alexandria database"}, "ground_state": {"method": "r²SCAN", "program": "our DFT code", "energy_above_hull_meV_per_atom": 15, "magnetic_order": "none"}, "notes_on_the_results": {"notes": ["VASP then ran HSE06 on three of the defect's structures and on the perfect cell, with the atoms held. Those are the states that were stable in r²SCAN or might become so, and the hybrid hasn't tested any other charge. The valence-band top is the perfect cell's highest level, moved by HSE06's own step from its k-point to the true top, and the gap of 0.7 eV is HSE06's by our DFT code. Spin–orbit coupling is left out, and may narrow that gap by up to a few tenths of an eV. The step from the perfect cell's highest filled level to the valence-band top is 0.17 eV, by two HSE06 runs in our DFT code on r²SCAN's structures: the perfect supercell at its one k-point, and the crystal's own cell on a k-mesh. Having only one k-point shifts that level, usually downwards through the exact exchange, and counting the step from it cancels that error.", "A carrier is widely spread in the hybrid. In so small a cell its exchange with itself and the size correction then make its level too deep, so that isn't settled. In our tests such acceptors came out 0.15 to 0.35 eV deeper than measured.", "As the Fermi level rises through the gap, the defect's charge goes from 0 to −1. (0/−1) isn't settled, and came out 0.13 eV above the valence-band top and 0.59 eV below the conduction-band bottom. No positive state was found to be stable in the gap (though the crossing (+1/0) lies only 0.44 eV inside the valence band).", "At a charge of −1, it has 4 S at 2.58 Å, where In had 4 S at 2.49 Å. At a charge of 0, with one unpaired electron and 50% of the atoms' spin on six Cu and two S, it has 4 S at 2.53 Å, where In had 4 S at 2.49 Å.", "At a charge of 0 a carrier has a wide orbital, which in so small a cell gains up to 0.12 eV too much by exchange with itself, so it may be bound that much less."]}, "run_times": {"this_property": ["Our DFT code, r²SCAN single point (16 atoms, 36 k-points): 11 s on 4 vCPUs (AMD EPYC 9R45).", "Our DFT code, HSE06 single point, 2 runs (16 atoms, 54 k-points): 1.8 to 2.6 min each on 16 vCPUs (AMD EPYC).", "Our DFT code, HSE06 single point with band energies (16 atoms, 54 k-points, bands at 4 k-points): 7.6 min on 16 vCPUs (AMD EPYC).", "Our DFT code, r²SCAN single point with band energies (16 atoms, 54 k-points, bands at 4 k-points): 28 s on 4 vCPUs (Intel Xeon 6975P-C).", "Our DFT code, r²SCAN DFPT permittivity and Born charges with their ground state (16 atoms, 36 k-points): 22 min on 4 vCPUs (AMD EPYC 9R45).", "Our DFT code, r²SCAN DFPT Γ-point phonons with their ground state (16 atoms, 36 k-points): 38 min on 16 vCPUs (AMD EPYC).", "pydefect, finite-size charge corrections, 11 runs: 1 to 2 s each on 4 vCPUs, summing to 19 s.", "Our DFT code, HSE06 single point of the perfect supercell for the step to the valence-band top (48 atoms, 1 k-point): 13 s on 16 vCPUs (Intel Xeon).", "Our DFT code, HSE06 single point with band edges for the step to the valence-band top (16 atoms, 48 k-points): 21 s on 16 vCPUs (Intel Xeon).", "Its runs, timed or not, include those on the perfect crystal, and the semilocal search for the defect's structures."]}}